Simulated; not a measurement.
{"formula": "Y2Co2Si", "space_group": "C2/c", "property": "magnetic ground state among collinear orders", "method": {"name": "r²SCAN", "program": "dft", "known_error": "On metals of V to Ni other than oxides and halides in our tests, it told rightly whether a magnet has a net moment or is an antiferromagnet in 82 of 96, made strong magnets' net moments 14% too large on average, and gave moments to 13 of 22 that have no magnetic order. Its competing phases and elements may have used any of our builds. Put on one zero, their energies agreed within 0.13 meV per atom in nine of ten, but about one magnetic run in fifty ended in another state."}, "notes": ["The moments are spins alone, and a site's is that within a sphere whose radius is about 0.4 of its atom's shortest bond.", "r²SCAN puts the magnetic metals Cr, Fe and Co too low in energy beside many of their compounds, so one that has been made can seem unstable, most of all where that element is among its competing phases.", "Plain r²SCAN's moments in the antiferromagnetic metals that we tested were about right where the measured ones are large, but 1 to 2 μB too high where those are about 2 μB or less. Plain r²SCAN also gives moments, small or large, to many metals that have no magnetic order."], "caution": "Some of these results are doubtful; see the notes after them.", "values": {"magnetic_order": "antiferromagnetic", "kind_of_order_is_decided_in_this_method": true, "net_moment_μB_per_formula_unit": 0.0, "site_moments_μB": {"Y": [0.08, -0.08], "Co": [0.99, -0.99]}, "list_of_orders": [{"order": "the ground state's order (spins opposed in none of the Co–Co pairs at 2.89 Å and all at 4.06 Å)", "energy_meV_per_magnetic_atom": -24}, {"order": "spins opposed in all of the Co–Co pairs at 2.89 Å and all at 4.06 Å", "energy_meV_per_magnetic_atom": -20}, {"order": "spins opposed in all of the Co–Co pairs at 2.89 Å and none at 4.06 Å", "energy_meV_per_magnetic_atom": -15.1}, {"order": "parallel spins", "energy_meV_per_magnetic_atom": 0}]}, "structure": {"cell": {"a": 8.992, "b": 5.416, "c": 7.482, "beta": 103.21}, "sites": [["Y", "8f", 0.1485, 0.1409, 0.1474], ["Co", "8f", 0.1387, 0.3607, 0.5025], ["Si", "4e", 0, 0.6171, 0.25]], "relaxed_in": "r²SCAN", "starting_structure": "a calculated one from the Alexandria database"}, "ground_state": {"method": "r²SCAN", "program": "dft", "energy_above_hull_meV_per_atom": 88}, "notes_on_the_results": {"notes": ["By their coarse meshes of k-points, the list's energies can be several meV off.", "Spins are parallel out to 2.91 Å, and opposed in all of the Co–Co pairs at 4.03 Å and in none at 4.63 Å. The spins form alternating (001) layers, 3.6 Å apart.", "This is the lowest state found from 18 collinear starts. The list's distances and energies, per Co, are from rougher runs with fewer k-points, on one structure close to the final one. With the two compared states relaxed and with the full k-points, this state lies 29 meV per Co below parallel spins.", "Parallel spins gain 9.4 meV per Co over the state without moments, to which they first led, when they are relaxed from the opposed order's symmetrised structure and larger moments. That shifts atoms by up to 0.08 Å, and the gain includes any tilts or other moves that come with it. The comparison of the orders is with that state."]}}